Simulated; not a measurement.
{"material": "amorphous SiO₂/largely crystalline HfO₂ with an oxide layer of 75% Al and 25% Li", "family": "dipole layers between amorphous silica and largely crystalline hafnia", "design": {"dopant": "Al", "codopant": "Li", "share": 25}, "added_cations_1e14_per_cm2": {"Al": 5.44, "Li": 1.81}, "method": "Learned potentials made this structure. NEP89 quenched the two films, and PET-MAD relaxed them, and then, with every mass set to 25 u, melted the middle of the stack at 5000 K, held it at 3200 K for 4.5 ps, cooled it to 1400 K in 9 ps and then to 100 K, and relaxed it. r²SCAN at 500 eV (PAW, Γ point, dipole correction) then relaxed it for up to 12 steps, towards 0.12 eV/Å. Atoms tagged 0 stayed where the potentials put them, and those tagged 2 moved as one body. The undoped stacks' and crystalline oxides' values were calculated beforehand in the DFT code, with the same PAW files. A threshold shift is the vacuum step of a blank, which is the same stack with a layer of HfO₂, less this stack's.", "check_against_measurements": "This method missed its check: for six elements, differences between mean shifts were 0.32 V off, where 0.25 was allowed and predicting no change gives 0.44. That supports a large change's direction, and not its size. The other quantities are unchecked. Measured with Al alone, in other stacks: +40 mV for each 10¹⁴/cm² (Suarez-Segovia et al., IEEE Electron Device Letters), and +0.12 V for 0.56 nm of its oxide (Zheng et al., IEEE Transactions on Electron Devices, 2022). No measured shift was compared for Li.", "limits": "There is no silicon channel, gate metal or fixed charge, and the layer was put at the interface by hand. The potentials have no explicit long-range electrostatics. PET-MAD's energies favour large dipoles more than r²SCAN's do, so it probably exaggerates differences between layers. The slab's free faces can set its gap. The melt's height is fixed by an assumed volume for each oxide, which the added thickness mostly repeats.", "note": "This is one small glass. Its step scatters from glass to glass by 0.6 to 1.2 V, depending on the layer, so only the mean of many is a prediction. A state's shares are as the DFT code divides it among the atoms, and another division would give other shares.", "zero_of_the_shifts": "The blank only adds HfO₂ to HfO₂, which should shift nothing, yet its vacuum step lies 0.26 ± 0.05 V from that of the stack with no layer, for an unknown cause. So the zero of these shifts is unsure by about that much, and those from the blank were mostly more negative than the measured ones.", "threshold_shift_of_all_cells_V": {"mean": -0.305, "standard_error": 0.081, "cells": 128, "mean_from_the_stack_with_no_layer": -0.041}, "r2SCAN": {"vacuum_step_hafnia_less_silica_eV": -0.858, "slab_gap_eV": 4.299, "highest_filled_state_shares": {"Si": 0.0, "O": 0.95, "Hf": 0.03, "Al": 0.01, "Li": 0.0}, "lowest_empty_state_shares": {"Si": 0.0, "O": 0.4, "Hf": 0.6, "Al": 0.0, "Li": 0.0}, "threshold_shift_V": -1.284, "largest_force_left_eV_per_angstrom": 0.117, "dopants": {"Al": {"effective_coordination_number": 4.11, "oxygen_bond_angstrom": 1.769, "share_of_its_oxygens_on_Si": 0.44, "share_of_its_oxygens_on_Hf": 0.67}, "Li": {"effective_coordination_number": 3.28, "oxygen_bond_angstrom": 1.99, "share_of_its_oxygens_on_Si": 0.86, "share_of_its_oxygens_on_Hf": 0.71}}, "Si_O_Si_bridges": 40, "oxygens_on_one_Si": 17, "O_O_bonds": 0}, "structure_from_the_learned_potentials": {"cell_angstrom": [10.5, 10.5, 28.0], "elements": "Si Si O O O Si O Si Si O O Si O O Si O O O O O O Si O O Si Si Si Si O O O Si O O O O Si O Si O O O O O Si O O O Si O O Si O Si O O Si O O O Si O Si O O O O O Si O Si O Hf O Hf O O O O O O O O O Hf Hf Hf Hf O O O O O O O Hf Hf Hf O O O O O Hf Hf O O O O Hf O Hf O O O Hf O Hf Hf O Hf O O Hf O O O O Hf Hf Hf O Hf O O O O O Hf O Hf O O O O Al Li O O O O O Li Al O O Al O O Al Al Al", "tags": "110100111011100001001011010000100110001000000011011111000101111100111011111111111121212121222112112221222221222212122122121212212121112121111222111111111111111111", "positions_angstrom": [[0.77, 3.846, 16.389], [5.738, 7.519, 9.411], [6.332, 1.3, 5.099], [2.757, 4.938, 12.674], [5.314, 8.679, 8.306], [4.929, 1.329, 5.952], [3.901, 2.308, 11.519], [7.902, 3.265, 10.314], [1.377, 0.098, 12.194], [9.841, 3.925, 6.826], [7.508, 4.433, 11.29], [5.271, 9.036, 14.863], [0.837, 3.86, 11.362], [1.359, 10.039, 5.345], [8.41, 9.022, 7.293], [3.289, 8.158, 5.526], [5.456, 6.79, 6.322], [3.996, 2.826, 14.384], [3.045, 9.826, 7.538], [9.927, 9.384, 6.864], [4.512, 6.61, 9.931], [8.284, 3.799, 7.287], [2.954, 10.401, 12.046], [6.856, 1.995, 10.344], [10.483, 0.13, 5.99], [10.283, 7.861, 12.336], [7.74, 1.018, 5.873], [6.879, 6.454, 7.016], [4.402, 2.863, 6.032], [0.426, 1.409, 6.86], [0.913, 1.207, 11.046], [3.821, 6.833, 6.305], [3.861, 0.31, 5.262], [5.549, 0.238, 11.821], [1.67, 2.612, 15.628], [8.003, 7.577, 6.688], [0.567, 2.962, 7.252], [3.082, 6.84, 7.783], [0.35, 2.618, 10.446], [7.867, 2.301, 6.86], [8.279, 9.181, 8.885], [9.19, 0.723, 5.119], [6.716, 6.516, 8.636], [3.444, 5.372, 5.678], [4.472, 10.071, 8.312], [1.948, 3.514, 6.678], [5.032, 7.841, 13.751], [4.1, 0.178, 9.746], [2.856, 9.693, 5.908], [0.687, 6.5, 12.094], [9.271, 2.493, 10.759], [3.424, 5.813, 8.999], [6.583, 8.146, 10.649], [7.682, 2.009, 14.384], [8.104, 3.951, 8.879], [0.556, 2.949, 8.87], [3.469, 4.04, 6.628], [0.667, 9.166, 11.926], [7.447, 10.14, 6.655], [7.553, 3.99, 16.564], [6.982, 0.864, 11.503], [9.59, 8.07, 13.792], [1.602, 5.271, 11.546], [0.867, 0.635, 13.63], [3.98, 4.497, 8.133], [5.157, 0.792, 7.486], [2.228, 5.552, 10.052], [8.088, 10.209, 11.215], [4.099, 0.724, 11.272], [7.414, 4.981, 6.592], [8.084, 8.798, 10.438], [9.118, 7.808, 11.161], [7.516, 0.125, 18.834], [6.916, 9.156, 14.679], [7.63, 7.114, 18.501], [4.18, 3.8, 17.533], [7.565, 1.666, 17.834], [4.901, 8.722, 16.424], [3.669, 6.721, 17.757], [10.274, 9.505, 16.232], [5.868, 2.929, 19.318], [6.429, 1.623, 15.23], [2.376, 9.576, 22.893], [5.958, 8.079, 19.254], [2.373, 2.892, 21.367], [0.447, 1.882, 18.728], [5.873, 8.141, 21.373], [8.388, 5.166, 15.322], [4.124, 6.738, 20.887], [7.786, 9.085, 17.54], [9.375, 9.573, 22.898], [7.623, 9.26, 21.08], [2.373, 1.516, 22.84], [9.56, 7.856, 19.217], [6.347, 5.559, 18.281], [4.126, 0.227, 22.465], [0.397, 0.953, 15.625], [8.598, 8.611, 15.545], [2.374, 6.767, 22.842], [0.624, 9.26, 21.077], [0.627, 6.739, 20.886], [7.803, 3.604, 14.005], [0.624, 4.01, 21.074], [5.874, 2.893, 21.367], [7.625, 0.226, 22.466], [2.371, 4.325, 22.894], [7.622, 6.74, 20.887], [0.844, 4.275, 18.033], [4.123, 1.489, 20.883], [7.624, 5.476, 22.466], [0.626, 1.488, 20.882], [9.374, 2.892, 21.367], [9.329, 2.919, 19.356], [5.875, 4.321, 22.896], [3.913, 1.576, 16.629], [4.123, 5.476, 22.468], [7.625, 1.488, 20.883], [4.323, 8.74, 18.309], [0.625, 5.476, 22.465], [9.374, 6.763, 22.84], [0.489, 9.196, 18.199], [4.124, 4.011, 21.079], [7.54, 6.108, 13.73], [9.374, 8.142, 21.371], [2.368, 8.844, 19.034], [4.127, 9.263, 21.076], [9.374, 1.512, 22.836], [10.273, 4.722, 15.46], [2.375, 8.143, 21.37], [4.26, 1.965, 18.596], [0.625, 0.227, 22.463], [5.273, 0.102, 18.674], [7.592, 3.633, 18.457], [9.069, 1.283, 14.803], [5.873, 9.57, 22.901], [8.282, 6.876, 16.458], [9.375, 4.323, 22.894], [2.375, 2.406, 19.245], [4.005, 6.212, 14.093], [9.698, 0.116, 18.965], [0.188, 5.901, 18.97], [5.875, 1.51, 22.834], [7.625, 4.011, 21.077], [5.871, 6.762, 22.842], [8.843, 5.409, 18.734], [4.844, 5.417, 17.394], [9.533, 1.125, 12.825], [2.6, 7.189, 15.012], [10.229, 2.481, 16.869], [4.45, 10.323, 14.424], [4.912, 5.514, 15.627], [2.235, 4.8, 16.083], [6.844, 7.725, 13.11], [6.942, 4.723, 12.866], [1.316, 0.456, 17.492], [7.602, 1.488, 12.83], [3.951, 3.521, 12.753], [5.212, 4.729, 12.871], [0.891, 7.088, 17.516], [3.32, 3.292, 16.022], [2.322, 6.521, 16.577], [4.75, 1.347, 15.109]]}, "structure_after_r2SCAN": {"cell_angstrom": [10.5, 10.5, 28.0], "elements": "Si Si O O O Si O Si Si O O Si O O Si O O O O O O Si O O Si Si Si Si O O O Si O O O O Si O Si O O O O O Si O O O Si O O Si O Si O O Si O O O Si O Si O O O O O Si O Si O Hf O Hf O O O O O O O O O Hf Hf Hf Hf O O O O O O O Hf Hf Hf O O O O O Hf Hf O O O O Hf O Hf O O O Hf O Hf Hf O Hf O O Hf O O O O Hf Hf Hf O Hf O O O O O Hf O Hf O O O O Al Li O O O O O Li Al O O Al O O Al Al Al", "tags": "110100111011100001001011010000100110001000000011011111000101111100111011111111111121212121222112112221222221222212122122121212212121112121111222111111111111111111", "positions_angstrom": [[0.811, 4.076, 16.212], [5.739, 7.52, 9.413], [6.332, 1.3, 5.099], [2.76, 5.021, 12.601], [5.314, 8.679, 8.306], [4.929, 1.329, 5.952], [3.934, 2.351, 11.491], [7.907, 3.259, 10.304], [1.383, 0.148, 12.133], [9.841, 3.925, 6.826], [7.518, 4.45, 11.241], [5.322, 9.232, 14.7], [0.814, 3.891, 11.353], [1.359, 10.039, 5.345], [8.41, 9.022, 7.293], [3.289, 8.158, 5.526], [5.456, 6.79, 6.322], [4.066, 3.004, 14.295], [3.045, 9.826, 7.538], [9.927, 9.384, 6.864], [4.51, 6.61, 9.927], [8.284, 3.799, 7.287], [2.961, 10.432, 12.024], [6.863, 1.993, 10.295], [10.483, 0.13, 5.99], [10.298, 7.915, 12.3], [7.74, 1.018, 5.873], [6.879, 6.454, 7.016], [4.402, 2.863, 6.032], [0.426, 1.409, 6.86], [0.961, 1.23, 10.956], [3.821, 6.833, 6.305], [3.861, 0.31, 5.262], [5.552, 0.242, 11.773], [1.709, 2.828, 15.466], [8.003, 7.577, 6.688], [0.567, 2.962, 7.252], [3.082, 6.84, 7.783], [0.351, 2.64, 10.436], [7.867, 2.301, 6.86], [8.279, 9.181, 8.885], [9.19, 0.723, 5.119], [6.716, 6.516, 8.636], [3.444, 5.372, 5.678], [4.472, 10.071, 8.312], [1.948, 3.514, 6.678], [5.048, 8.034, 13.603], [4.087, 0.196, 9.731], [2.856, 9.693, 5.908], [0.675, 6.545, 12.038], [9.277, 2.488, 10.768], [3.423, 5.815, 8.992], [6.583, 8.162, 10.646], [7.694, 2.178, 14.325], [8.104, 3.951, 8.879], [0.556, 2.949, 8.87], [3.469, 4.04, 6.628], [0.683, 9.212, 11.877], [7.447, 10.14, 6.655], [7.616, 4.288, 16.431], [6.973, 0.896, 11.487], [9.631, 8.135, 13.759], [1.578, 5.306, 11.508], [0.852, 0.754, 13.529], [3.98, 4.497, 8.133], [5.157, 0.792, 7.486], [2.2, 5.561, 10.007], [8.084, 10.235, 11.228], [4.104, 0.761, 11.252], [7.414, 4.981, 6.592], [8.079, 8.828, 10.438], [9.129, 7.847, 11.136], [7.564, 0.395, 18.685], [6.964, 9.349, 14.49], [7.678, 7.364, 18.353], [4.25, 4.029, 17.372], [7.651, 1.929, 17.693], [4.986, 8.937, 16.27], [3.719, 6.957, 17.595], [10.324, 9.723, 16.107], [5.927, 3.188, 19.163], [6.46, 1.812, 15.21], [2.429, 9.857, 22.731], [6.012, 8.346, 19.097], [2.427, 3.172, 21.206], [0.497, 2.127, 18.579], [5.926, 8.421, 21.212], [8.449, 5.414, 15.152], [4.177, 7.018, 20.726], [7.84, 9.343, 17.389], [9.429, 9.853, 22.736], [7.677, 9.54, 20.919], [2.426, 1.796, 22.678], [9.613, 8.109, 19.058], [6.389, 5.817, 18.148], [4.179, 0.507, 22.303], [0.432, 1.161, 15.514], [8.624, 8.861, 15.449], [2.428, 7.047, 22.681], [0.678, 9.54, 20.916], [0.68, 7.019, 20.725], [7.825, 3.76, 13.924], [0.677, 4.29, 20.913], [5.927, 3.173, 21.206], [7.678, 0.506, 22.304], [2.425, 4.605, 22.732], [7.676, 7.02, 20.725], [0.875, 4.541, 17.849], [4.176, 1.769, 20.722], [7.678, 5.756, 22.305], [0.68, 1.768, 20.72], [9.428, 3.172, 21.206], [9.398, 3.198, 19.199], [5.929, 4.601, 22.735], [3.908, 1.775, 16.531], [4.177, 5.756, 22.307], [7.679, 1.768, 20.721], [4.38, 8.979, 18.148], [0.678, 5.756, 22.304], [9.428, 7.043, 22.679], [0.54, 9.432, 18.06], [4.178, 4.291, 20.918], [7.54, 6.269, 13.562], [9.428, 8.422, 21.21], [2.43, 9.09, 18.888], [4.181, 9.543, 20.914], [9.428, 1.792, 22.674], [10.331, 4.938, 15.253], [2.429, 8.423, 21.209], [4.314, 2.22, 18.472], [0.678, 0.507, 22.302], [5.329, 0.356, 18.515], [7.653, 3.898, 18.309], [9.08, 1.435, 14.711], [5.927, 9.85, 22.74], [8.318, 7.109, 16.311], [9.428, 4.603, 22.733], [2.42, 2.69, 19.088], [4.029, 6.394, 13.946], [9.747, 0.365, 18.826], [0.242, 6.142, 18.826], [5.929, 1.791, 22.673], [7.678, 4.291, 20.916], [5.925, 7.042, 22.681], [8.896, 5.673, 18.598], [4.901, 5.652, 17.241], [9.508, 1.226, 12.769], [2.632, 7.393, 14.847], [10.267, 2.722, 16.713], [4.5, 10.534, 14.3], [4.964, 5.763, 15.478], [2.292, 5.018, 15.935], [6.854, 7.888, 12.988], [6.942, 4.852, 12.777], [1.365, 0.693, 17.363], [7.551, 1.6, 12.791], [3.983, 3.642, 12.656], [5.218, 4.872, 12.732], [0.948, 7.327, 17.371], [3.352, 3.494, 15.9], [2.363, 6.746, 16.424], [4.787, 1.532, 15.043]]}, "run_times": ["melt and quench of 2 cells with the learned potential PET-MAD, 64 runs (162 atoms): 2,732 to 5,122 s each on 4 vCPUs (AMD EPYC, Intel Xeon).", "r²SCAN relaxation, 128 runs (162 atoms): 128 to 1,038 s each on 16 vCPUs (AMD EPYC, Intel Xeon).", "HSE06 single point, 4 runs (162 atoms): 562 to 957 s each on 16 vCPUs (AMD EPYC, Intel Xeon)."]}